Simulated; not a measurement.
{"material": "amorphous Si₀.₇Ca₀.₃O₁.₇ on GaAs", "family": "amorphous insulators on silicon, germanium and other cubic channels", "design": {"channel": "GaAs", "host": "Si", "guest": "Ca", "share": 0.3, "nitrogen": 0}, "what": "one periodic stack of amorphous Si₀.₇Ca₀.₃O₁.₇ and GaAs(001), with two interfaces", "formula": "Ca16Ga48As40O102Si37", "method": "A stack is periodic, with two abrupt interfaces on GaAs(001), and has no native oxide, interlayer, hydrogen or fixed charge. Both of the channel's faces end in Ga. The insulator has just enough extra anions to take the electrons of the faces' cut bonds. The insulator was melted and quenched between the faces by the learned potential PET-MAD, with every mass set to 25 u, under restraints that keep the channel whole, its back bonds free of anions, the anions apart and the film unpolarised. Then r²SCAN relaxed it for up to about eight steps at one k-point, with the channel's inner planes held, and lined up the two sides by the potentials at their atoms. The insulator's edges are medians over 6 cells of the glass alone, which PET-MAD quenched and r²SCAN relaxed. They are from PBE0 with 1/ε∞ of exact exchange, in one snapshot of PET-MAD's zero-point and 300 K vibrations. The channel's edges are HSE06's at r²SCAN's lattice, with the valence edge raised as spin–orbit coupling raises r²SCAN's. The code is our DFT code, but for the channel's lattice and spin–orbit shift and the glass's ε∞, which are VASP's.", "check_against_measurements": {"summary": "This method failed its check, against internal photoemission from one group on 12 channels and photoemission from seven groups on silicon. Between channels, a change in the insulator's conduction edge over the channel's valence edge was 0.68 eV off (root mean square), where 0.5 was allowed and predicting no change gives 0.70. A change of insulator was 0.69 eV off for electrons, against 0.64, and 0.87 for holes, against 0.92. Without silica, both were about twice as far off as predicting no change. Against internal photoemission, the conduction edges of insulators other than silica lay 0.5 eV too low on silicon, on average, and 0.5 eV too high on germanium. Barriers for holes were 0.7 eV too high on average, and Al₂O₃'s and HfO₂'s on silicon 0.9 to 2.3 eV too high. Nine of the alloy channels weren't compared, SiGe among them. The channel's gap, which the barrier for electrons subtracts, is unchecked, as are the density, the permittivity and the bonds.", "properties": {}}, "caveats": ["The potential feels no long-range field, and it sets where the ions near the interface end up, and so the interface's dipole. Melting eight pairs again in r²SCAN moved their mean barriers by up to 0.7 eV, and the standard errors leave that out.", "A stack has a gap if r²SCAN gives it over 0.3 eV at its one k-point. The others are averaged in, and the mean is unsound if they are the majority.", "By our own rule, a cell is partly crystallised if its cations' strongest Bragg peak is over half a perfect crystal's. Glassy ones have 0.15 to 0.4 of it, and some lie between.", "The hybrid's gaps of these glasses can miss those of real films by about 2 eV either way. Silica's is 9.9 eV against a measured 8.9 (Afanas'ev and Stesmans, 2000)."], "this_stack": {"electron_barrier_ev": 3.56, "hole_barrier_ev": 3.431, "r2scan_gap_at_one_k_point_ev": 1.59}, "mean_of_all_stacks": {"electron_barrier_ev": 2.799, "hole_barrier_ev": 4.192, "percent_with_a_gap": 100.0}, "partly_crystallised": false, "strongest_bragg_peak_of_the_cations": 0.219, "mean_atom_of_the_channel_faces": {"bonds_to_insulator_anions": 2.0, "bonds_to_insulator_cations": 0.062, "bonds_along_the_face": 0.0, "share_with_under_four_bonds": 0.125}, "largest_force_left_ev_angstrom": 0.092, "quench_ps": 13.8, "structure_from_learned_potential": {"lattice_angstrom": [[11.336, 0.0, 0.0], [0.0, 11.336, 0.0], [0.0, 0.0, 33.983]], "sites_fractional": [["Ga", 0.0079, 0.0205, 0.4146], ["Ga", 0.2313, 0.2327, 0.4097], ["Ga", 0.9974, 0.5156, 0.4158], ["Ga", 0.2219, 0.7202, 0.4203], ["Ga", 0.5202, 0.9983, 0.4227], ["Ga", 0.7352, 0.2251, 0.4243], ["Ga", 0.5142, 0.5037, 0.4215], ["Ga", 0.72, 0.7316, 0.4233], ["As", 0.1186, 0.379, 0.3741], ["As", 0.3849, 0.1202, 0.3774], ["As", 0.1259, 0.874, 0.3785], ["As", 0.3761, 0.6223, 0.3788], ["As", 0.6297, 0.3698, 0.3793], ["As", 0.8716, 0.133, 0.375], ["As", 0.6154, 0.8646, 0.3764], ["As", 0.8635, 0.6328, 0.3772], ["Ga", 0.9993, 0.2522, 0.3326], ["Ga", 0.2519, 0.9972, 0.3351], ["Ga", 0.9974, 0.7539, 0.3352], ["Ga", 0.2536, 0.4999, 0.3347], ["Ga", 0.5009, 0.2531, 0.3346], ["Ga", 0.7472, 0.9973, 0.3351], ["Ga", 0.4921, 0.7445, 0.3338], ["Ga", 0.7493, 0.4978, 0.3352], ["As", 0.125, 0.125, 0.2919], ["As", 0.375, 0.375, 0.2919], ["As", 0.125, 0.625, 0.2919], ["As", 0.375, 0.875, 0.2919], ["As", 0.625, 0.125, 0.2919], ["As", 0.875, 0.375, 0.2919], ["As", 0.625, 0.625, 0.2919], ["As", 0.875, 0.875, 0.2919], ["Ga", 0.0, 0.0, 0.2502], ["Ga", 0.25, 0.25, 0.2502], ["Ga", 0.0, 0.5, 0.2502], ["Ga", 0.25, 0.75, 0.2502], ["Ga", 0.5, 0.0, 0.2502], ["Ga", 0.75, 0.25, 0.2502], ["Ga", 0.5, 0.5, 0.2502], ["Ga", 0.75, 0.75, 0.2502], ["As", 0.125, 0.375, 0.2085], ["As", 0.375, 0.125, 0.2085], ["As", 0.125, 0.875, 0.2085], ["As", 0.375, 0.625, 0.2085], ["As", 0.625, 0.375, 0.2085], ["As", 0.875, 0.125, 0.2085], ["As", 0.625, 0.875, 0.2085], ["As", 0.875, 0.625, 0.2085], ["Ga", 0.0, 0.25, 0.1668], ["Ga", 0.25, 0.0, 0.1668], ["Ga", 0.0, 0.75, 0.1668], ["Ga", 0.25, 0.5, 0.1668], ["Ga", 0.5, 0.25, 0.1668], ["Ga", 0.75, 0.0, 0.1668], ["Ga", 0.5, 0.75, 0.1668], ["Ga", 0.75, 0.5, 0.1668], ["As", 0.125, 0.125, 0.1251], ["As", 0.375, 0.375, 0.1251], ["As", 0.125, 0.625, 0.1251], ["As", 0.375, 0.875, 0.1251], ["As", 0.625, 0.125, 0.1251], ["As", 0.875, 0.375, 0.1251], ["As", 0.625, 0.625, 0.1251], ["As", 0.875, 0.875, 0.1251], ["Ga", 0.0085, 0.9895, 0.0841], ["Ga", 0.2581, 0.2465, 0.0848], ["Ga", 0.9967, 0.5012, 0.0851], ["Ga", 0.2464, 0.7571, 0.0837], ["Ga", 0.4942, 0.002, 0.0827], ["Ga", 0.7483, 0.2574, 0.0839], ["Ga", 0.5006, 0.5037, 0.0832], ["Ga", 0.7496, 0.7513, 0.0827], ["As", 0.1175, 0.3598, 0.0481], ["As", 0.3861, 0.1394, 0.0383], ["As", 0.1468, 0.8942, 0.0398], ["As", 0.3781, 0.6339, 0.0423], ["As", 0.6363, 0.3953, 0.039], ["As", 0.8761, 0.122, 0.048], ["As", 0.6005, 0.8622, 0.04], ["As", 0.894, 0.6399, 0.041], ["Ga", 0.0067, 0.2247, 0.0022], ["Ga", 0.2659, 0.0525, 0.9848], ["Ga", 0.0568, 0.7394, 0.0016], ["Ga", 0.2192, 0.5167, 0.0182], ["Ga", 0.5336, 0.2543, 0.998], ["Ga", 0.7268, 0.0078, 0.0142], ["Ga", 0.4356, 0.7876, 0.991], ["Ga", 0.742, 0.5537, 0.0018], ["Si", 0.2004, 0.8002, 0.5662], ["O", 0.2101, 0.7813, 0.9072], ["O", 0.759, 0.9734, 0.9604], ["O", 0.7002, 0.7103, 0.6849], ["O", 0.695, 0.3934, 0.6431], ["O", 0.2396, 0.4932, 0.851], ["Si", 0.7011, 0.7034, 0.7311], ["O", 0.72, 0.3375, 0.7261], ["O", 0.8322, 0.5731, 0.6177], ["Ca", 0.8149, 0.8223, 0.6444], ["O", 0.8902, 0.116, 0.6011], ["O", 0.237, 0.3605, 0.9502], ["O", 0.363, 0.5879, 0.7152], ["O", 0.5793, 0.7408, 0.7542], ["O", 0.3512, 0.9168, 0.973], ["O", 0.0585, 0.1767, 0.6504], ["Si", 0.4235, 0.3037, 0.7854], ["Si", 0.175, 0.1181, 0.6683], ["O", 0.1886, 0.1646, 0.7143], ["O", 0.5793, 0.9346, 0.7157], ["Si", 0.1227, 0.2044, 0.481], ["Si", 0.8113, 0.0832, 0.8718], ["O", 0.5701, 0.8135, 0.8793], ["Si", 0.1001, 0.3475, 0.933], ["O", 0.0055, 0.7955, 0.9535], ["O", 0.9473, 0.0824, 0.8851], ["O", 0.7313, 0.5688, 0.7464], ["O", 0.6239, 0.1484, 0.6966], ["Si", 0.3661, 0.4284, 0.8626], ["Si", 0.9984, 0.3414, 0.7822], ["Si", 0.4994, 0.8578, 0.7453], ["O", 0.7811, 0.0246, 0.5132], ["O", 0.065, 0.822, 0.5528], ["Ca", 0.7063, 0.0684, 0.5825], ["Si", 0.2133, 0.2888, 0.7345], ["O", 0.646, 0.4626, 0.5148], ["Si", 0.924, 0.702, 0.8555], ["Ca", 0.1863, 0.1753, 0.8407], ["O", 0.3328, 0.3015, 0.885], ["O", 0.2985, 0.4354, 0.5152], ["O", 0.6673, 0.2417, 0.5488], ["O", 0.4646, 0.3147, 0.9539], ["O", 0.375, 0.815, 0.7282], ["O", 0.1743, 0.9774, 0.6714], ["O", 0.324, 0.1326, 0.9391], ["O", 0.3047, 0.883, 0.5473], ["Ca", 0.9657, 0.9961, 0.5456], ["O", 0.809, 0.6655, 0.8796], ["O", 0.0027, 0.5389, 0.5193], ["O", 0.7423, 0.8379, 0.4626], ["Si", 0.6707, 0.8004, 0.5577], ["O", 0.1162, 0.6034, 0.4355], ["O", 0.5875, 0.9078, 0.5419], ["O", 0.1291, 0.1106, 0.5154], ["Si", 0.0969, 0.4835, 0.855], ["O", 0.7105, 0.6882, 0.5264], ["O", 0.7893, 0.1347, 0.7497], ["O", 0.0485, 0.3186, 0.4917], ["Si", 0.9515, 0.4246, 0.4978], ["O", 0.6761, 0.9772, 0.6439], ["Si", 0.3424, 0.7194, 0.6936], ["Si", 0.8258, 0.8488, 0.7891], ["O", 0.2876, 0.3721, 0.7058], ["O", 0.0044, 0.3523, 0.9672], ["O", 0.9031, 0.753, 0.8122], ["Si", 0.3652, 0.341, 0.4886], ["Ca", 0.2819, 0.6102, 0.9273], ["O", 0.426, 0.0767, 0.586], ["O", 0.9073, 0.1423, 0.9545], ["Ca", 0.4287, 0.8178, 0.4998], ["O", 0.0795, 0.4526, 0.9016], ["Si", 0.8644, 0.1101, 0.7879], ["Si", 0.6204, 0.598, 0.5027], ["O", 0.4673, 0.9405, 0.7832], ["O", 0.4436, 0.7163, 0.9437], ["O", 0.6991, 0.8674, 0.8109], ["Si", 0.3451, 0.2711, 0.9327], ["Si", 0.4535, 0.0483, 0.814], ["Ca", 0.184, 0.5976, 0.4996], ["O", 0.4899, 0.6348, 0.514], ["O", 0.1029, 0.1439, 0.4364], ["O", 0.43, 0.2359, 0.5109], ["O", 0.0956, 0.3564, 0.7487], ["O", 0.4564, 0.0332, 0.6597], ["Si", 0.5536, 0.3784, 0.6365], ["Si", 0.7149, 0.3352, 0.5175], ["Si", 0.5896, 0.02, 0.6779], ["Si", 0.7462, 0.2053, 0.7101], ["O", 0.2535, 0.2619, 0.4651], ["O", 0.4266, 0.731, 0.6563], ["Ca", 0.588, 0.1145, 0.5035], ["Si", 0.1416, 0.8443, 0.6542], ["O", 0.7922, 0.1371, 0.8287], ["Si", 0.8015, 0.4539, 0.731], ["Ca", 0.5873, 0.6236, 0.6408], ["O", 0.2048, 0.7471, 0.6836], ["Ca", 0.3217, 0.0736, 0.5292], ["O", 0.4651, 0.39, 0.7507], ["O", 0.4351, 0.3863, 0.8242], ["O", 0.485, 0.1773, 0.7936], ["O", 0.7021, 0.2719, 0.4739], ["O", 0.2821, 0.2693, 0.778], ["Si", 0.8297, 0.4522, 0.6416], ["Si", 0.7645, 0.1139, 0.9488], ["Si", 0.0835, 0.8379, 0.9147], ["O", 0.6883, 0.0585, 0.4416], ["Si", 0.6402, 0.9051, 0.8523], ["O", 0.9861, 0.8108, 0.8808], ["Si", 0.0301, 0.1026, 0.9274], ["O", 0.2391, 0.6641, 0.5607], ["O", 0.5073, 0.2452, 0.6324], ["O", 0.2834, 0.1711, 0.6421], ["O", 0.2193, 0.8392, 0.6132], ["Ca", 0.4364, 0.8721, 0.6053], ["O", 0.5557, 0.0211, 0.8476], ["O", 0.8453, 0.1899, 0.6769], ["O", 0.2775, 0.7519, 0.4676], ["O", 0.706, 0.6369, 0.9602], ["O", 0.6737, 0.1626, 0.9829], ["O", 0.0534, 0.3777, 0.826], ["O", 0.8647, 0.475, 0.6891], ["O", 0.5914, 0.7439, 0.5924], ["O", 0.1539, 0.6171, 0.983], ["Si", 0.9248, 0.2044, 0.636], ["Ca", 0.384, 0.8972, 0.9049], ["Si", 0.7859, 0.9727, 0.4691], ["O", 0.0271, 0.6028, 0.8486], ["O", 0.0965, 0.2222, 0.9081], ["O", 0.4547, 0.996, 0.4703], ["O", 0.4319, 0.5166, 0.8911], ["O", 0.8028, 0.7976, 0.7461], ["O", 0.4359, 0.4005, 0.4523], ["Ca", 0.8099, 0.7953, 0.9298], ["O", 0.9035, 0.4495, 0.4534], ["O", 0.9246, 0.9822, 0.458], ["O", 0.107, 0.1168, 0.9756], ["Ca", 0.9185, 0.666, 0.5633], ["O", 0.8875, 0.418, 0.7691], ["O", 0.9012, 0.9724, 0.7897], ["Ca", 0.5909, 0.6308, 0.9048], ["O", 0.7334, 0.1561, 0.9049], ["O", 0.8514, 0.3671, 0.5257], ["Si", 0.4154, 0.1364, 0.6281], ["O", 0.3299, 0.0501, 0.8376], ["O", 0.0053, 0.8269, 0.6481], ["O", 0.6288, 0.6104, 0.4521], ["O", 0.7594, 0.949, 0.8771], ["Ca", 0.3917, 0.5393, 0.561], ["O", 0.9144, 0.3454, 0.626], ["O", 0.98, 0.1985, 0.7903], ["O", 0.5015, 0.4384, 0.6778], ["O", 0.5109, 0.4677, 0.604], ["O", 0.1056, 0.98, 0.9198], ["Si", 0.4051, 0.4527, 0.7117], ["O", 0.7992, 0.8431, 0.5749]]}, "structure_after_r2scan": {"lattice_angstrom": [[11.336, 0.0, 0.0], [0.0, 11.336, 0.0], [0.0, 0.0, 33.983]], "sites_fractional": [["Ga", 0.0037, 0.0177, 0.4126], ["Ga", 0.2263, 0.2333, 0.4087], ["Ga", 0.0004, 0.5221, 0.4158], ["Ga", 0.2302, 0.7241, 0.4171], ["Ga", 0.5184, 0.0026, 0.4208], ["Ga", 0.7366, 0.2249, 0.4228], ["Ga", 0.5081, 0.501, 0.4202], ["Ga", 0.71, 0.7293, 0.4231], ["As", 0.1161, 0.3806, 0.3739], ["As", 0.3818, 0.1225, 0.377], ["As", 0.1262, 0.8756, 0.3774], ["As", 0.3763, 0.6189, 0.3761], ["As", 0.6297, 0.3701, 0.3791], ["As", 0.8703, 0.1329, 0.3734], ["As", 0.6121, 0.8642, 0.3752], ["As", 0.861, 0.6349, 0.3778], ["Ga", 0.9992, 0.2522, 0.3324], ["Ga", 0.2516, 0.9981, 0.3347], ["Ga", 0.9966, 0.7535, 0.3354], ["Ga", 0.2515, 0.4981, 0.3339], ["Ga", 0.5012, 0.2539, 0.3347], ["Ga", 0.7457, 0.9956, 0.3349], ["Ga", 0.4918, 0.7433, 0.3328], ["Ga", 0.7498, 0.4983, 0.3355], ["As", 0.125, 0.125, 0.2919], ["As", 0.375, 0.375, 0.2919], ["As", 0.125, 0.625, 0.2919], ["As", 0.375, 0.875, 0.2919], ["As", 0.625, 0.125, 0.2919], ["As", 0.875, 0.375, 0.2919], ["As", 0.625, 0.625, 0.2919], ["As", 0.875, 0.875, 0.2919], ["Ga", 0.0, 0.0, 0.2502], ["Ga", 0.25, 0.25, 0.2502], ["Ga", 0.0, 0.5, 0.2502], ["Ga", 0.25, 0.75, 0.2502], ["Ga", 0.5, 0.0, 0.2502], ["Ga", 0.75, 0.25, 0.2502], ["Ga", 0.5, 0.5, 0.2502], ["Ga", 0.75, 0.75, 0.2502], ["As", 0.125, 0.375, 0.2085], ["As", 0.375, 0.125, 0.2085], ["As", 0.125, 0.875, 0.2085], ["As", 0.375, 0.625, 0.2085], ["As", 0.625, 0.375, 0.2085], ["As", 0.875, 0.125, 0.2085], ["As", 0.625, 0.875, 0.2085], ["As", 0.875, 0.625, 0.2085], ["Ga", 0.0, 0.25, 0.1668], ["Ga", 0.25, 0.0, 0.1668], ["Ga", 0.0, 0.75, 0.1668], ["Ga", 0.25, 0.5, 0.1668], ["Ga", 0.5, 0.25, 0.1668], ["Ga", 0.75, 0.0, 0.1668], ["Ga", 0.5, 0.75, 0.1668], ["Ga", 0.75, 0.5, 0.1668], ["As", 0.125, 0.125, 0.1251], ["As", 0.375, 0.375, 0.1251], ["As", 0.125, 0.625, 0.1251], ["As", 0.375, 0.875, 0.1251], ["As", 0.625, 0.125, 0.1251], ["As", 0.875, 0.375, 0.1251], ["As", 0.625, 0.625, 0.1251], ["As", 0.875, 0.875, 0.1251], ["Ga", 0.0092, 0.9892, 0.0833], ["Ga", 0.2592, 0.2449, 0.0838], ["Ga", 0.9987, 0.4981, 0.0843], ["Ga", 0.2474, 0.7556, 0.0832], ["Ga", 0.4957, 0.9998, 0.0818], ["Ga", 0.7508, 0.2542, 0.0831], ["Ga", 0.5037, 0.4998, 0.0827], ["Ga", 0.7509, 0.7496, 0.0822], ["As", 0.1154, 0.3535, 0.0458], ["As", 0.3865, 0.1341, 0.0365], ["As", 0.1467, 0.8897, 0.0381], ["As", 0.378, 0.6289, 0.0417], ["As", 0.6379, 0.3898, 0.0372], ["As", 0.8762, 0.1178, 0.0454], ["As", 0.6, 0.8558, 0.0388], ["As", 0.8954, 0.6373, 0.0397], ["Ga", 0.0074, 0.2151, 0.9983], ["Ga", 0.2682, 0.0399, 0.9825], ["Ga", 0.0587, 0.7325, 0.9991], ["Ga", 0.2187, 0.5115, 0.0174], ["Ga", 0.5365, 0.2464, 0.9959], ["Ga", 0.7281, 0.999, 0.0121], ["Ga", 0.4371, 0.7757, 0.9891], ["Ga", 0.7446, 0.5479, 0.0002], ["Si", 0.2166, 0.7996, 0.5622], ["O", 0.2151, 0.7656, 0.9052], ["O", 0.7604, 0.9611, 0.9584], ["O", 0.703, 0.6885, 0.6814], ["O", 0.6971, 0.3797, 0.6376], ["O", 0.2445, 0.47, 0.8433], ["Si", 0.7038, 0.6825, 0.7278], ["O", 0.7191, 0.3191, 0.7218], ["O", 0.8417, 0.5598, 0.6158], ["Ca", 0.8136, 0.7907, 0.6369], ["O", 0.8953, 0.1027, 0.598], ["O", 0.2399, 0.3467, 0.9473], ["O", 0.3621, 0.568, 0.7072], ["O", 0.5795, 0.7201, 0.7493], ["O", 0.3545, 0.9047, 0.9704], ["O", 0.0647, 0.1697, 0.6473], ["Si", 0.4272, 0.2842, 0.7809], ["Si", 0.1732, 0.0933, 0.6636], ["O", 0.2007, 0.1379, 0.7089], ["O", 0.5888, 0.913, 0.7104], ["Si", 0.1158, 0.1992, 0.4798], ["Si", 0.8131, 0.0665, 0.8691], ["O", 0.5718, 0.798, 0.8765], ["Si", 0.1044, 0.3327, 0.9292], ["O", 0.0086, 0.7856, 0.9504], ["O", 0.9485, 0.0657, 0.8828], ["O", 0.7342, 0.5485, 0.7433], ["O", 0.6293, 0.1284, 0.6915], ["Si", 0.3697, 0.4104, 0.8584], ["Si", 0.0029, 0.3178, 0.7775], ["Si", 0.5026, 0.8378, 0.7388], ["O", 0.7764, 0.0269, 0.5099], ["O", 0.0885, 0.8312, 0.5448], ["Ca", 0.7104, 0.0606, 0.5791], ["Si", 0.2185, 0.2637, 0.7296], ["O", 0.6314, 0.4516, 0.5101], ["Si", 0.9317, 0.6845, 0.8524], ["Ca", 0.1948, 0.1575, 0.8404], ["O", 0.3359, 0.2863, 0.8825], ["O", 0.2971, 0.4383, 0.5121], ["O", 0.6711, 0.2407, 0.5474], ["O", 0.4689, 0.3031, 0.9508], ["O", 0.3845, 0.7961, 0.7168], ["O", 0.1427, 0.9547, 0.6667], ["O", 0.3265, 0.12, 0.9369], ["O", 0.3306, 0.8631, 0.5423], ["Ca", 0.9651, 0.9832, 0.5422], ["O", 0.8166, 0.6505, 0.8768], ["O", 0.0228, 0.5327, 0.5196], ["O", 0.7171, 0.8422, 0.4612], ["Si", 0.6961, 0.7849, 0.5545], ["O", 0.1207, 0.6124, 0.4328], ["O", 0.6022, 0.8879, 0.5424], ["O", 0.1301, 0.1004, 0.5122], ["Si", 0.1028, 0.4643, 0.8497], ["O", 0.7109, 0.6759, 0.5213], ["O", 0.7912, 0.1171, 0.7463], ["O", 0.0305, 0.3038, 0.4918], ["Si", 0.9551, 0.4271, 0.4986], ["O", 0.6877, 0.9586, 0.6391], ["Si", 0.3479, 0.6968, 0.6839], ["Si", 0.8285, 0.8267, 0.7861], ["O", 0.2914, 0.3486, 0.7005], ["O", 0.0067, 0.3408, 0.9626], ["O", 0.9099, 0.7339, 0.8088], ["Si", 0.3579, 0.3395, 0.486], ["Ca", 0.2854, 0.5942, 0.9259], ["O", 0.442, 0.0619, 0.5796], ["O", 0.9087, 0.1301, 0.9514], ["Ca", 0.4568, 0.8129, 0.4943], ["O", 0.0891, 0.4347, 0.8964], ["Si", 0.8658, 0.0904, 0.7847], ["Si", 0.6114, 0.5895, 0.5025], ["O", 0.4642, 0.9208, 0.7758], ["O", 0.4463, 0.7016, 0.9419], ["O", 0.7013, 0.8401, 0.8079], ["Si", 0.3484, 0.2582, 0.9305], ["Si", 0.4575, 0.0289, 0.8073], ["Ca", 0.1942, 0.6061, 0.4963], ["O", 0.4848, 0.6285, 0.5179], ["O", 0.0974, 0.1416, 0.4344], ["O", 0.421, 0.2324, 0.5077], ["O", 0.097, 0.327, 0.7424], ["O", 0.4674, 0.0082, 0.6532], ["Si", 0.5549, 0.3586, 0.6322], ["Si", 0.7166, 0.3363, 0.5165], ["Si", 0.5995, 0.9993, 0.673], ["Si", 0.7492, 0.187, 0.7068], ["O", 0.2416, 0.2655, 0.4637], ["O", 0.4291, 0.6998, 0.6453], ["Ca", 0.5855, 0.1234, 0.5019], ["Si", 0.1441, 0.8232, 0.6455], ["O", 0.7953, 0.1194, 0.8256], ["Si", 0.8034, 0.4332, 0.7277], ["Ca", 0.5994, 0.5978, 0.636], ["O", 0.2103, 0.7271, 0.6741], ["Ca", 0.3226, 0.0585, 0.5249], ["O", 0.4649, 0.3764, 0.747], ["O", 0.4399, 0.3601, 0.821], ["O", 0.4904, 0.1569, 0.786], ["O", 0.7125, 0.2699, 0.473], ["O", 0.2864, 0.249, 0.7729], ["Si", 0.8338, 0.4367, 0.6383], ["Si", 0.766, 0.1013, 0.9462], ["Si", 0.0887, 0.8242, 0.9117], ["O", 0.6836, 0.0623, 0.4382], ["Si", 0.6434, 0.8858, 0.8485], ["O", 0.9953, 0.7938, 0.8769], ["Si", 0.0325, 0.088, 0.9248], ["O", 0.2267, 0.657, 0.5615], ["O", 0.5047, 0.2262, 0.6296], ["O", 0.2838, 0.1292, 0.6352], ["O", 0.2338, 0.8471, 0.6081], ["Ca", 0.4658, 0.8544, 0.5983], ["O", 0.5615, 0.0007, 0.8398], ["O", 0.8495, 0.1752, 0.6736], ["O", 0.3005, 0.7505, 0.4624], ["O", 0.7101, 0.6262, 0.9573], ["O", 0.6753, 0.1531, 0.9798], ["O", 0.0575, 0.3585, 0.8206], ["O", 0.8666, 0.455, 0.6858], ["O", 0.6388, 0.7343, 0.5949], ["O", 0.1557, 0.6094, 0.981], ["Si", 0.9295, 0.191, 0.6331], ["Ca", 0.3883, 0.8766, 0.9034], ["Si", 0.7759, 0.9721, 0.4665], ["O", 0.0328, 0.5839, 0.8441], ["O", 0.0993, 0.2068, 0.9048], ["O", 0.4566, 0.9989, 0.469], ["O", 0.4316, 0.5033, 0.8863], ["O", 0.8053, 0.7759, 0.7429], ["O", 0.4244, 0.3926, 0.4474], ["Ca", 0.8141, 0.7813, 0.9268], ["O", 0.91, 0.4587, 0.4542], ["O", 0.9127, 0.9669, 0.4527], ["O", 0.1077, 0.104, 0.9723], ["Ca", 0.978, 0.661, 0.5717], ["O", 0.8919, 0.3948, 0.7644], ["O", 0.8997, 0.9522, 0.7856], ["Ca", 0.593, 0.6141, 0.9023], ["O", 0.7339, 0.1388, 0.9017], ["O", 0.8457, 0.3871, 0.526], ["Si", 0.421, 0.1118, 0.6228], ["O", 0.3358, 0.0351, 0.8315], ["O", 0.0174, 0.779, 0.6313], ["O", 0.6119, 0.6106, 0.4513], ["O", 0.7617, 0.9319, 0.8731], ["Ca", 0.3781, 0.5282, 0.5631], ["O", 0.9174, 0.3307, 0.6218], ["O", 0.983, 0.1761, 0.7863], ["O", 0.5054, 0.4183, 0.6736], ["O", 0.5106, 0.4463, 0.5993], ["O", 0.1105, 0.9668, 0.9159], ["Si", 0.4065, 0.4329, 0.7069], ["O", 0.829, 0.8291, 0.566]]}, "definitions": "The barrier for holes is the channel's valence edge less the insulator's, and that for electrons is the insulator's conduction edge less the channel's. By our own rule, the glass's valence edge passes over one filled level for every 20 anions, which in oxides usually puts it 0.2 to 0.7 eV under the highest, and with nitrogen can put it further. Its conduction edge passes over up to as many empty levels that are spread over fewer than ten atoms.", "run_times": ["r²SCAN and HSE06 on the channel's crystal in our DFT code (8 atoms): 46 s on 16 vCPUs (Intel Xeon).", "melt, quench and vibrations of the glass with PET-MAD, 6 runs (116 atoms): 2,373 to 3,043 s each on 4 vCPUs (AMD EPYC).", "r²SCAN relaxation of the glass in our DFT code, 6 runs (116 atoms): 282 to 1,093 s each on 16 vCPUs (AMD EPYC, Intel Xeon).", "levels of the glass in our DFT code, once with HSE06 and twice with dielectric-dependent PBE0, 6 runs (116 atoms): 269 to 482 s each on 16 vCPUs (AMD EPYC, Intel Xeon).", "melt and quench of the insulator on the channel with PET-MAD, 10 runs (243 atoms): 839 to 1,523 s each on 16 vCPUs (AMD EPYC, Intel Xeon).", "r²SCAN relaxation of the stack in our DFT code, 10 runs (243 atoms): 170 to 645 s each on 16 vCPUs (AMD EPYC, Intel Xeon)."]}